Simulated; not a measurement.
{"formula": "K7Nb(SO4)6", "space_group": "R-3", "property": "lattice thermal conductivity", "of": {"temperature_K": 300}, "method": {"name": "the phonons' Boltzmann equation with three-phonon, four-phonon and isotope scattering, and wave-like tunnelling between branches, on forces from r²SCAN", "program": "The DFT code, phono3py 4.13 and FourPhonon 1.3, with our own scripts for the force constants", "known_error": "In our tests near 300 K, some in PBEsol, crystals that were too anharmonic for this method or had imaginary modes came out at 0.3 to 4 times the measured value."}, "notes": ["An element's sites are numbered in the order in which the structure lists them.", "Wavevectors q are in the reciprocal axes of the conventional cell. After ≡ comes the shortest equivalent one.", "The remaining notes are on the crystal's structure and ground state.", "In a wide-gap oxide of Ti, V, Nb, Ta, Mo or W, the gap in r²SCAN is typically 0 to 15% below the measured edge of absorption, by our tests."], "caution": "Some of these results are doubtful; see the notes after them.", "structure": {"cell": {"a": 15.263, "c": 9.234}, "sites": [["K", "3a", 0, 0, 0], ["K", "18f", 0.0497, 0.447, 0.7814], ["Nb", "3b", 0, 0, 0.5], ["S", "18f", 0.0333, 0.1914, 0.7249], ["O", "18f", -0.0042, 0.7385, 0.3347], ["O", "18f", 0.0114, 0.8473, 0.1325], ["O", "18f", 0.0149, 0.9026, 0.3775], ["O", "18f", 0.0887, 0.8579, 0.7235]], "relaxed_in": "r²SCAN", "starting_structure": "a measured one from the Crystallography Open Database"}, "values": {"conductivity_W_per_m_K": null}, "ground_state": {"method": "r²SCAN", "program": "dft", "energy_above_hull_meV_per_atom": 0, "magnetic_order": "none"}, "notes_on_the_results": {"notes": ["The conductivity isn't settled, since at 300 K the calculated widths of its phonons are on average 52.4% of their frequencies, counting none as over 100%, and we trust this perturbation theory only up to 8%. Without four-phonon scattering, whose calculated rates are unsure once they are so high, the mean width would be 11.7%. The fitted force constants give no imaginary phonon.", "The solution itself came to 1.53 W/(m K), as a mean over directions. That and the figures below may be far off, and count as no values. In our tests, crystals that were too anharmonic mostly came out at 0.4 to 0.9 times their measured conductivities, but CuI at 4 times. The force constants were fitted to the forces in 48 randomly displaced supercells, with Born charges found by perturbation theory with r²SCAN.", "By direction, the solution came to 1.62 W/(m K) in the plane of a and b, and 1.35 along c.", "The heat capacity is 1.76 MJ/(m³ K). In displacements as large as classical thermal motion's, the cubic forces are 14% of the harmonic ones. The strongest bonds set that figure, which says little of a loosely held atom. Over all the modes, most of which carry little heat, the phonons' widths are on average 52.4% of their frequencies, and would be 11.7% without four-phonon scattering. Four-phonon collisions make 52% of the scattering of those that carry the heat.", "Half of the heat is carried by phonons below 316 cm⁻¹, and nine tenths below 663, in a spectrum that reaches 1262 and whose widest gap runs from 667 to 813. Half is carried by free paths of over 0.18 nm, in modes that hold 7.0% of the heat capacity. Half is carried by phonons that are faster than 0.92 km/s, and half by those that live longer than 0.29 ps. These medians follow whichever modes still carry the heat, so more scattering can raise them.", "By frequency, in steps of 100 cm⁻¹ from zero, the shares of the heat are 25, 17, 1, 28, 11, 4, 5, 0 and 9%. By branch, counted from the lowest at each wavevector, the first 6 carry 0, 1, 1, 1, 1 and 2%, and the other 108 together 94%.", "These are the 8 modes with the largest shares of the heat on this mesh of 135 wavevectors, each with its number of equivalent wavevectors, its frequency, speed and lifetime, and their joint share: branch 60 at q = (0, 2/3, 2/5), ×6, 323 cm⁻¹, 1.6 km/s, 0.48 ps, 1.5%; branch 60 at q = (1/3, 2/3, 1/5), ×6, 329 cm⁻¹, 1.5 km/s, 0.44 ps, 1.4%; branch 60 at q = (0, 2/3, 1/5), ×6, 329 cm⁻¹, 1.6 km/s, 0.41 ps, 1.3%; branch 60 at q = (1/3, 2/3, 2/5), ×6, 321 cm⁻¹, 1.3 km/s, 0.54 ps, 1.3%; branch 9 at q = (1/3, 1/3, 0), ×6, 56 cm⁻¹, 1.6 km/s, 0.30 ps, 1.1%; branch 59 at q = (1/3, 2/3, 2/5), ×6, 318 cm⁻¹, 1.2 km/s, 0.59 ps, 1.1%; branch 60 at q = (0, 1/3, 2/5), ×6, 336 cm⁻¹, 1.5 km/s, 0.36 ps, 1.0%; branch 60 at q = (2/3, −1/3, 2/5), ×6, 330 cm⁻¹, 1.4 km/s, 0.37 ps, 0.9%. The modes nearest Γ also stand for the longer waves that the mesh misses, so their shares, and those of the lowest frequencies, depend on the mesh. The four-phonon rates are sampled at random, so the lifetime and share of a mode that is scattered mostly that way can be far off.", "It would be 6% higher without four-phonon scattering, the same with one isotope of each element, and the same by relaxation times. Tunnelling between modes gives 99% of it, or 1.5 W/(m K), which is left out of the shares of the heat above. In grains of 100 nm, whose walls scatter every phonon, it is 1.53 W/(m K), or 100% as much. That includes 1.5 W/(m K) of tunnelling, which was calculated again with the walls' scattering added to the modes' widths. Of the heat in those grains, tunnelling aside, half is carried below 316 cm⁻¹ and nine tenths below 663, and the lowest three branches carry 2%. With tunnelling, the conductivity within such a grain is 1.62 W/(m K) along a, 1.62 along b and 1.35 along c. Tunnelling isn't calculated again for the mean values without four-phonon scattering and with one isotope of each element, but is held at 1.5 W/(m K).", "By the fitted force constants, the lowest optical mode at Γ is 22 cm⁻¹, with 63% of its kinetic energy on O (34% on O1 and 16% on O4) and 34% on K (17% on K2 and 17% on K1); and the lowest mode of the waves that double the cell, at q = (0, 1/2, 1) ≡ (1/2, 1/2, 0), is 17 cm⁻¹, with 58% of its kinetic energy on O (25% on O1 and 18% on O4) and 37% on K (30% on K2). Under 40 cm⁻¹ the fit can be off by tens of cm⁻¹, and can hide a weak instability. A mode can be low because its atoms are heavy, so these shares needn't show which atom is held most loosely.", "At 300 K its phonons are strongly damped. Heat then also shifts their frequencies, which is left out, and can change the value by a third or more. The widths and the four-phonon share may be too high, and the conductivity too low, since the crystal has stiff bonds, with phonons up to 1262 cm⁻¹, and where such bonds swing, as in a molecular ion, this method can overstate four-phonon scattering.", "Its harmonic spectrum, by frozen waves, leaves it unsettled whether any mode is imaginary. The lowest came out at 11i cm⁻¹ at q = (0, 1/2, 1) ≡ (1/2, 1/2, 0)."]}, "run_times": {"this_property": ["Drawing of randomly displaced supercells: 3 s on 4 vCPUs (AMD EPYC).", "r²SCAN single point, 52 runs: from 9 s (114 atoms, 2 k-points) to 50 s (190 atoms, 4 k-points) on 16 vCPUs, summing to 21 min.", "r²SCAN DFPT permittivity and Born charges with their ground state (38 atoms, 3×3×3 k-mesh, further k-points of its own for the field's response): 23 s on 16 vCPUs (AMD EPYC).", "phono3py and FourPhonon, phonon Boltzmann transport with three-phonon scattering and randomly sampled four-phonon processes, after a fit of force constants to given forces (38 atoms, 135 three-phonon q-points): 8.3 min on 16 vCPUs (AMD EPYC).", "Together these used 7.9 vCPU-hours."]}}